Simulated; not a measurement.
{"formula": "Ag2Al2Te3S", "space_group": "C2", "property": "quasiparticle band gap", "method": {"name": "G₀W₀ from r²SCAN with the DFT code's correction for the incomplete basis, without phonons or spin–orbit coupling, but for the values that name the coupling", "program": "The DFT code, with the basis correction from", "known_error": "In our tests on 29 compounds of Ag, G₀W₀ from r²SCAN with the basis correction and the self-energy's diagonal alone missed 16 measured band gaps by 0.2 eV on average (by 7% in the median) and by 0.4 at worst, and was too wide in 4 and too narrow in 12. It lay from 0.27 eV below to 0.70 eV above the 13 measured optical gaps, which excitons can lower, and differed from them by 9% in the median. Spin–orbit coupling was included in those tests."}, "notes": ["For the gap with spin–orbit coupling, each band edge is moved as the coupling moves it in r²SCAN."], "values": {"band_gap_eV": 2.53, "gap_type": "direct", "valence_top_at": "Γ", "conduction_bottom_at": "Γ", "least_direct_gap_eV": 2.53, "numerical_error_eV": 0.25, "quasiparticle_weight_at_valence_top": 0.78, "quasiparticle_weight_at_conduction_bottom": 0.8, "gap_between_the_same_states_in_r²SCAN_eV": 1.74, "gap_between_the_same_states_with_bare_exchange_eV": 7.8, "band_gap_with_spin_orbit_eV": 2.43, "least_direct_gap_with_spin_orbit_eV": 2.43}, "structure": {"cell": {"a": 12.931, "b": 6.252, "c": 6.12, "beta": 116.75}, "sites": [["Ag", "4c", 0.1121, 0, 0.8313], ["Al", "4c", 0.1183, 0.4647, 0.3849], ["Te", "2a", 0, 0.7032, 0], ["Te", "4c", 0.2476, 0.2207, 0.2635], ["S", "2b", 0, 0.2751, 0.5]], "relaxed_in": "r²SCAN+rVV10", "starting_structure": "a calculated one, made by putting other elements into a structure from the Materials Project or the Crystallography Open Database and relaxing it with the learned potential PET-OMat"}, "ground_state": {"method": "r²SCAN+rVV10", "program": "dft", "energy_above_hull_meV_per_atom": 37, "band_gap_eV": 1.7, "band_gap_with_spin_orbit_eV": 1.61, "magnetic_order": "none"}, "notes_on_the_results": {"notes": ["G₀W₀ starts from r²SCAN without rVV10, whose gap on this structure is 1.74 eV.", "On 32 k-points, with the screening and the empty bands cut off at 100 eV, G₀W₀'s gap is an unconverged 2.25 eV between the final edge states. Extrapolating the mesh, from 16 and 32 points, changes that by +0.05 eV. The DFT code's own correction for the incomplete basis, taken from two further runs on that finer mesh, one without it and one with it and with the program's own choice of bands and screening cutoff, changes it by +0.23 eV. The numerical error is about ±0.25 eV, mostly from the basis. The basis's share of that error isn't measured for this crystal, but is taken as 40% of the correction, and at least 0.25 eV.", "The compact d levels of Ag converge very slowly with the basis in GW, so where they form a band edge, the gap rests on the DFT code's correction for that basis, and may be off by a few tenths of an eV.", "As is usual, this G₀W₀ takes only the self-energy's diagonal, and linearises the quasiparticle equation. The weights Z are from the runs without the basis correction.", "The DFT code gives the quasiparticle levels and their correction for the basis, and our own scripts extrapolate them in k-points and interpolate them onto a denser mesh of k-points."]}, "run_times": {"this_property": ["G₀W₀@r²SCAN quasiparticle energies with their ground state (8 atoms, 16 k-points, 551 bands, 100 eV screening cutoff): 35 s on 4 vCPUs (AMD EPYC).", "G₀W₀@r²SCAN quasiparticle energies with their ground state (8 atoms, 32 k-points, 551 bands, 100 eV screening cutoff): 27 s on 16 vCPUs (AMD EPYC).", "r²SCAN+rVV10 single point with band energies, 2 runs (8 atoms, 48 k-points): 7 s (bands at 1 k-point) and 8 s (bands at 12 k-points) on 4 vCPUs.", "G₀W₀@r²SCAN quasiparticle energies without the basis correction, with their ground state (8 atoms, 32 k-points, 551 bands, 100 eV screening cutoff): 1.9 min on 4 vCPUs (Intel Xeon).", "G₀W₀@r²SCAN quasiparticle energies with the basis correction, with their ground state (8 atoms, 32 k-points, 333 bands, 100 eV screening cutoff): 85 s on 4 vCPUs (Intel Xeon).", "r²SCAN single point, 2 runs (8 atoms): 8 s (48 k-points) and 11 s (180 k-points) on 4 vCPUs.", "r²SCAN single point with band energies, 3 runs (8 atoms, 48 k-points): from 8 s (bands at 5 k-points) to 20 s (bands at 106 k-points) on 4 vCPUs (Intel Xeon), summing to 41 s.", "r²SCAN+SOC single point with band energies (8 atoms, 48 k-points, with a search for the band edges over many further k-points): 25 s on 4 vCPUs (AMD EPYC).", "Together these used 30 vCPU-minutes."]}}